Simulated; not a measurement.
{"formula": "La2Pt4Ga3Sb", "space_group": "P-4m2", "property": "orbital make-up of the electronic states", "method": {"name": "r²SCAN, with Löwdin's projections of the states", "program": "our DFT code", "known_error": "In our tests on 61 crystals, our DFT code and VASP agreed within 0.05 eV on a centre and 1 point on a share nine times in ten, but another choice of orbitals often changes a share by 10 to 60% of itself, and typically moves a centre by 0.1 eV, or by 0.3 for an early metal's d and 0.7 for a metal's p."}, "notes": ["Our DFT code projects the states on free atoms' orbitals, made orthogonal by Löwdin's method, and our own script averages over energy, so counts and shares are approximate.", "A shell's centre is the mean energy of the middle 80% of its filled states, over all its element's atoms, and its marks are the means around their 10% and 90% points. Its count includes its share of the bonds, so a formally empty shell has one too.", "Energies are from the Fermi level, and states are counted down to −12 eV, or −17 for La 5d, Ga 4s, Ga 4p, Sb 5s and Sb 5p. A shell may have gaps between its marks, so its centre is a mean and needn't be a level. Weight in a distant band can pull a mark far out, and the centre too.", "Densities of states are of both spins, and are converged to about 5%, except beside narrow peaks and in dips. Those at the Fermi level are averaged over about 0.1 eV, so beside a steep edge they take in its tail.", "The rest of the states lies in shells that aren't named, such as most elements' outer s, or in no orbital, as between the atoms. Most metals' empty p shells aren't projected on, so their neighbours' counts and shares take in part of that weight.", "The d shell of La is wide enough to take in part of the neighbours' states, so its weight in the filled states and at the Fermi level can be too high.", "The f shell of La is empty in the free atom, so its count is mixed in from other states, and its weight in the filled states and at the Fermi level depends much on the projection.", "These states are calculated without spin–orbit coupling, which would split Pt 5d and Sb 5p."], "structure": {"cell": {"a": 4.467, "c": 10.202}, "sites": [["La", "2g", 0, 0.5, 0.2426], ["Pt", "1a", 0, 0, 0], ["Pt", "1b", 0.5, 0.5, 0], ["Pt", "2g", 0, 0.5, 0.636], ["Ga", "1c", 0.5, 0.5, 0.5], ["Ga", "2g", 0, 0.5, 0.88], ["Sb", "1d", 0, 0, 0.5]], "relaxed_in": "r²SCAN", "starting_structure": "a calculated one from the Alexandria database"}, "values": {"filled_shells": {"La 5d": {"electrons_per_atom": 2.0, "centre_eV": -2.89, "lower_mark_eV": -7.3, "upper_mark_eV": -0.3}, "La 4f": {"electrons_per_atom": 0.2, "centre_eV": -2.14, "lower_mark_eV": -5.1, "upper_mark_eV": -0.3}, "Pt 5d": {"electrons_per_atom": 9.0, "centre_eV": -3.68, "lower_mark_eV": -5.4, "upper_mark_eV": -2.1}, "Ga 4s": {"electrons_per_atom": 1.2, "centre_eV": -6.9, "lower_mark_eV": -8.7, "upper_mark_eV": -1.7}, "Ga 4p": {"electrons_per_atom": 2.1, "centre_eV": -3.36, "lower_mark_eV": -6.5, "upper_mark_eV": -0.5}, "Sb 5s": {"electrons_per_atom": 1.5, "centre_eV": -10.43, "lower_mark_eV": -11.8, "upper_mark_eV": -3.7}, "Sb 5p": {"electrons_per_atom": 3.2, "centre_eV": -4.31, "lower_mark_eV": -7.4, "upper_mark_eV": -1.0}}, "states_at_the_fermi_level_per_eV_per_atom": 0.5, "mean_states_per_eV_per_atom_in_ranges_from_the_fermi_level": {"−1.5 to 0 eV": 0.48, "−0.3 to 0 eV": 0.51, "0 to 0.3 eV": 0.5, "0 to 1.5 eV": 0.48}, "shares_at_the_fermi_level_percent": {"La 5d": 29, "Ga 4p": 28, "Pt 5d": 23, "Ga 4s": 4, "Sb 5p": 3, "La 4f": 3, "Sb 5s": 1, "the rest": 8}, "states_at_the_fermi_level_per_eV_per_atom_of_its_element": {"La 5d": 0.74, "La 4f": 0.078, "Pt 5d": 0.29, "Ga 4s": 0.065, "Ga 4p": 0.47, "Sb 5s": 0.052, "Sb 5p": 0.18}}, "ground_state": {"method": "r²SCAN", "program": "our DFT code", "energy_above_hull_meV_per_atom": 33, "magnetic_order": "none"}, "notes_on_the_results": {"notes": ["Within 1.5 eV of the Fermi level the density of states, per eV and atom and averaged over about 0.1 eV, is highest (0.63) at −1.45 eV. Within 1.5 eV of the Fermi level it is lowest (0.34) at −0.70 eV."]}, "run_times": {"this_property": ["Our DFT code, r²SCAN single point with density of states (10 atoms, 256 k-points, 1,575-point k-mesh for the density of states): 43 s on 16 vCPUs (AMD EPYC)."]}}